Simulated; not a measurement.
{"material": "Cmcm CaAg(111) on P6₃/mmc V₂AlC(0001)", "family": "joints between two conductors", "design": {"substrate": "V2AlC", "film": "CaAg", "fit": 1}, "method": "One abrupt interface between two stoichiometric slabs in vacuum, at 0 K, with the film strained to the substrate. Indices are on the axes of each space group's standard setting. Each crystal was relaxed beforehand in r²SCAN+rVV10 in VASP. The learned potential PET-MAD ranked its faces and endings, and with D3 chose the arrangement, and but for magnetic metals and some other magnets set the film's thinning and inner displacements and each slab's far face, which DFT holds as they are. r²SCAN+rVV10 in our DFT code (PAW, 480 eV, dipole correction) relaxed up to 6 Å on each side of the interface, and the same atoms of each slab alone, for up to three pairs of endings. The values are those of the pair with the highest work of separation less the cost of its two cuts, which is the potential's less what the bare slabs gain in DFT.", "check_against_measurements": {"summary": "The works were compared with published values for 30 pairs. The 6 pairs of solid elements, whose values rest on estimated surface energies, were 0.27 J/m² off (root mean square), but the 24 of a metal on a carbide, nitride or boride, mostly measured as liquid drops and then raised by 28% (the median by which the solid metals' calculated surface energies exceed their liquids' measured surface tensions), were 1.3 J/m² too high on average, and their differences hardly beat predicting none (1.15 against 1.26 J/m²). The work functions of 41 faces, nearly all of elements, were 0.31 eV off, and 0.11 eV too low on average. Works between other compounds, and the distance, are unchecked. About a fifth of the library was added after this comparison: most of its magnets, ordered alloys and semimetals, every crystal of over 24 atoms, and those with Pr, Nd or a noble gas.", "properties": {"work of separation": {"bar": "missed, with an error in a change of 1.18 J/m², against a bar of 0.45 and 1.44 for predicting no change", "least_change_taken_as_resolved": "1.45 J/m²"}, "contact potential": {"bar": "missed, with an error in a change of 0.41 eV, against a bar of 0.30 and 0.82 for predicting no change", "least_change_taken_as_resolved": "0.45 eV"}}}, "warnings": ["Nothing tests how far the two crystals would react in time, or whether this interface could be grown. Other faces, endings or oxygen contents can give very different values."], "substrate": {"formula": "V2AlC", "space_group": "P6_3/mmc", "lattice_lengths_A": [2.88, 2.88, 13.097], "face": "(0001)", "cells_in_the_ending": 1, "outer_planes_before_relaxing": "V, C at 1.1 Å, V at 2.3 Å", "on_the_relaxed_bare_face": "each element's outermost atom lies at a depth of 0.0 Å for V, 1.0 Å for C and 4.4 Å for Al", "bare_work_function_eV": 4.9}, "film": {"formula": "CaAg", "space_group": "Cmcm", "lattice_lengths_A": [3.979, 11.276, 4.695], "face": "(111)", "cells_in_the_ending": 1, "outer_planes_before_relaxing": "CaAg, CaAg at 0.9 Å, CaAg at 3.0 Å", "on_the_relaxed_bare_face": "each element's outermost atom lies at a depth of 0.0 Å for Ag and 0.1 Å for Ca", "note": "The lattice lengths are the unstrained crystal's, and the bare levels the strained film's.", "bare_work_function_eV": 3.15}, "fit": "3 cells of CaAg(111) on 15 of V₂AlC(0001), with [11-2] along [5-4-10], in 107.7 Å² and 168 atoms; the film is strained by +2.4% and −2.4% in the plane and +0.5% along its normal", "values": {"work_of_separation_J_per_m2": 2.45, "shortest_distance_across_A": 2.63, "contact_potential_eV": -1.75}, "standard_errors": {}, "definitions": {"work_of_separation_J_per_m2": "The energy to part the interface into two relaxed slabs, with the film still strained.", "shortest_distance_across_A": "The shortest distance between an atom of the substrate and one of the film.", "contact_potential_eV": "The film's work function less the substrate's, on the bare faces that join."}, "search": ["the learned potential PET-MAD, with D3's dispersion, relaxed 32 placings of 2 pairs of endings, and has a work of separation of 2.77 J/m² for this one", "V₂AlC ends, before relaxing and in one cell of its face, in V, C at 1.1 Å, V at 2.3 Å", "CaAg ends, before relaxing and in one cell of its face, in CaAg, CaAg at 0.9 Å, CaAg at 3.0 Å"], "other_endings": ["in the same DFT with V₂AlC ending in Al, V at 2.1 Å, which ranks 0.64 J/m² behind: contact potential −1.11 eV and work of separation 1.84 J/m², with a bare work function of 4.27 eV for V₂AlC and Ag–Al nearest across (its joined cell's furthest atom, of Ag, moved 0.89 Å)"], "bonding": "shortest distance across 2.63 Å (Ag–V, the film's atom first); contacts within 1.17 times their covalent radii and 0.7 Å of both atoms' shortest: Ag–V 16.7 per nm² at 2.63–3.35 Å, Ca–V 11.1 per nm² at 2.91–3.46 Å", "structure": {"cell_A": [[-1.44, 7.482, 0.0], [-14.399, 0.0, 0.0], [0.0, 0.0, 36.0]], "symbols": "Al V C V Al V C V Al V C V Al V C V Al V C V Al V C V Al V C V Al V C V Al V C V Al V C V Al V C V Al V C V Al V C V Al V C V Al V C V Al V C V Al V C V Al V C V Al V C V Al V C V Al V C V Al V C V Al V C V Al V C V Al V C V Al V C V Al V C V Al V C V Al V C V Al V C V Ag Ca Ca Ag Ag Ca Ca Ag Ag Ca Ca Ag Ag Ca Ca Ag Ag Ca Ca Ag Ag Ca Ca Ag Ag Ca Ca Ag Ag Ca Ca Ag Ag Ca Ca Ag Ag Ca Ca Ag Ag Ca Ca Ag Ag Ca Ca Ag", "substrate_atoms": 120, "positions_from_the_learned_potential_A": [[-11.52, 1.67, 6.56], [-10.08, 0.83, 8.77], [-11.52, 0.0, 9.89], [-11.52, 1.67, 11.02], [-10.08, 0.83, 13.17], [-11.52, 1.65, 15.32], [-12.98, 7.45, 16.46], [-10.11, 0.78, 17.53], [-12.96, 4.16, 6.56], [-11.52, 3.33, 8.77], [-12.96, 2.5, 9.89], [-12.96, 4.16, 11.02], [-11.52, 3.33, 13.17], [-12.94, 4.15, 15.32], [-12.94, 2.47, 16.44], [-11.52, 3.31, 17.57], [-14.4, 6.65, 6.56], [-12.96, 5.82, 8.77], [-14.4, 4.99, 9.89], [-14.4, 6.65, 11.02], [-12.96, 5.82, 13.17], [-14.4, 6.64, 15.33], [-14.4, 4.96, 16.45], [-12.96, 5.77, 17.54], [-8.64, 1.67, 6.56], [-7.2, 0.83, 8.77], [-8.64, 0.0, 9.89], [-8.64, 1.67, 11.02], [-7.2, 0.83, 13.17], [-8.63, 1.66, 15.34], [-10.07, 7.48, 16.48], [-7.2, 0.85, 17.59], [-10.08, 4.16, 6.56], [-8.64, 3.33, 8.77], [-10.08, 2.5, 9.89], [-10.08, 4.16, 11.02], [-8.64, 3.33, 13.17], [-10.08, 4.15, 15.33], [-10.09, 2.47, 16.46], [-8.66, 3.31, 17.55], [-11.52, 6.65, 6.56], [-10.08, 5.82, 8.77], [-11.52, 4.99, 9.89], [-11.52, 6.65, 11.02], [-10.08, 5.82, 13.17], [-11.51, 6.64, 15.33], [-11.5, 4.98, 16.47], [-10.05, 5.83, 17.57], [-5.76, 1.67, 6.56], [-4.32, 0.83, 8.77], [-5.76, 0.0, 9.89], [-5.76, 1.67, 11.02], [-4.32, 0.83, 13.17], [-5.76, 1.68, 15.35], [-5.77, 0.01, 16.47], [-4.34, 0.84, 17.57], [-7.2, 4.16, 6.56], [-5.76, 3.33, 8.77], [-7.2, 2.5, 9.89], [-7.2, 4.16, 11.02], [-5.76, 3.33, 13.17], [-7.19, 4.16, 15.34], [-7.19, 2.51, 16.49], [-5.76, 3.37, 17.57], [-8.64, 6.65, 6.56], [-7.2, 5.82, 8.77], [-8.64, 4.99, 9.89], [-8.64, 6.65, 11.02], [-7.2, 5.82, 13.17], [-8.64, 6.65, 15.33], [-8.64, 4.98, 16.46], [-7.22, 5.83, 17.57], [-2.88, 1.67, 6.56], [-1.44, 0.83, 8.77], [-2.88, 0.0, 9.89], [-2.88, 1.67, 11.02], [-1.44, 0.83, 13.17], [-2.89, 1.67, 15.33], [-2.89, 0.01, 16.46], [-1.45, 0.83, 17.54], [-4.32, 4.16, 6.56], [-2.88, 3.33, 8.77], [-4.32, 2.5, 9.89], [-4.32, 4.16, 11.02], [-2.88, 3.33, 13.17], [-4.32, 4.16, 15.34], [-4.32, 2.51, 16.49], [-2.87, 3.34, 17.59], [-5.76, 6.65, 6.56], [-4.32, 5.82, 8.77], [-5.76, 4.99, 9.89], [-5.76, 6.65, 11.02], [-4.32, 5.82, 13.17], [-5.76, 6.66, 15.34], [-5.75, 5.01, 16.48], [-4.27, 5.84, 17.56], [-14.4, 1.67, 6.56], [-12.96, 0.83, 8.77], [-14.4, 0.0, 9.89], [-14.4, 1.67, 11.02], [-12.96, 0.83, 13.17], [-14.39, 1.64, 15.32], [-1.44, 7.47, 16.46], [-12.97, 0.82, 17.59], [-1.44, 4.16, 6.56], [-14.4, 3.33, 8.77], [-1.44, 2.5, 9.89], [-1.44, 4.16, 11.02], [-14.4, 3.33, 13.17], [-1.44, 4.16, 15.33], [-1.45, 2.49, 16.45], [-14.38, 3.26, 17.49], [-2.88, 6.65, 6.56], [-1.44, 5.82, 8.77], [-2.88, 4.99, 9.89], [-2.88, 6.65, 11.02], [-1.44, 5.82, 13.17], [-2.88, 6.65, 15.33], [-2.87, 4.99, 16.45], [-1.43, 5.81, 17.57], [-6.34, 4.77, 29.44], [-8.82, 2.71, 29.34], [-3.39, 4.17, 28.72], [-5.86, 2.13, 28.56], [-4.07, 6.44, 26.66], [-6.54, 4.39, 26.45], [-10.25, 3.37, 25.82], [-3.6, 3.81, 25.61], [-5.64, 3.12, 23.7], [-4.24, 6.07, 23.57], [-8.01, 5.05, 22.87], [-5.2, 0.44, 22.73], [-3.31, 4.6, 20.0], [-5.73, 2.46, 20.54], [-5.62, 6.44, 20.25], [-7.99, 4.38, 19.87], [-1.06, 2.28, 29.44], [-3.54, 0.22, 29.34], [-12.51, 1.68, 28.72], [-2.02, 7.12, 28.56], [-13.19, 3.95, 26.66], [-1.26, 1.9, 26.45], [-4.97, 0.88, 25.82], [-12.72, 1.32, 25.61], [-0.37, 0.65, 23.69], [-13.35, 3.58, 23.57], [-2.72, 2.58, 22.85], [-1.36, 5.48, 22.73], [-12.37, 2.18, 19.99], [-0.47, 0.08, 20.48], [-14.76, 4.06, 20.26], [-2.82, 1.8, 19.84], [-11.62, 7.27, 29.44], [-14.1, 5.2, 29.34], [-8.67, 6.67, 28.72], [-11.14, 4.63, 28.56], [-7.91, 1.45, 26.66], [-11.82, 6.89, 26.45], [-1.13, 5.86, 25.82], [-8.88, 6.3, 25.61], [-10.93, 5.64, 23.69], [-8.07, 1.08, 23.57], [-11.84, 0.1, 22.85], [-10.48, 2.99, 22.7], [-8.5, 7.1, 20.01], [-11.03, 5.09, 20.49], [-9.4, 1.59, 20.26], [-13.43, 6.93, 19.84]], "relaxed_positions_A": [[-11.52, 1.67, 6.56], [-10.08, 0.83, 8.77], [-11.52, 0.0, 9.89], [-11.52, 1.67, 11.02], [-10.08, 0.83, 13.17], [-11.52, 1.65, 15.32], [-12.97, 7.46, 16.47], [-10.1, 0.8, 17.52], [-12.96, 4.16, 6.56], [-11.52, 3.33, 8.77], [-12.96, 2.5, 9.89], [-12.96, 4.16, 11.02], [-11.52, 3.33, 13.17], [-12.95, 4.15, 15.32], [-12.94, 2.48, 16.44], [-11.51, 3.32, 17.56], [-14.4, 6.65, 6.56], [-12.96, 5.82, 8.77], [-14.4, 4.99, 9.89], [-14.4, 6.65, 11.02], [-12.96, 5.82, 13.17], [-14.4, 6.64, 15.33], [-14.4, 4.97, 16.46], [-12.94, 5.77, 17.55], [-8.64, 1.67, 6.56], [-7.2, 0.83, 8.77], [-8.64, 0.0, 9.89], [-8.64, 1.67, 11.02], [-7.2, 0.83, 13.17], [-8.63, 1.66, 15.33], [-10.07, 7.48, 16.47], [-7.2, 0.86, 17.58], [-10.08, 4.16, 6.56], [-8.64, 3.33, 8.77], [-10.08, 2.5, 9.89], [-10.08, 4.16, 11.02], [-8.64, 3.33, 13.17], [-10.08, 4.15, 15.32], [-10.09, 2.48, 16.45], [-8.66, 3.31, 17.53], [-11.52, 6.65, 6.56], [-10.08, 5.82, 8.77], [-11.52, 4.99, 9.89], [-11.52, 6.65, 11.02], [-10.08, 5.82, 13.17], [-11.52, 6.64, 15.33], [-11.5, 4.97, 16.46], [-10.06, 5.82, 17.54], [-5.76, 1.67, 6.56], [-4.32, 0.83, 8.77], [-5.76, 0.0, 9.89], [-5.76, 1.67, 11.02], [-4.32, 0.83, 13.17], [-5.76, 1.68, 15.34], [-5.77, 0.02, 16.47], [-4.33, 0.85, 17.57], [-7.2, 4.16, 6.56], [-5.76, 3.33, 8.77], [-7.2, 2.5, 9.89], [-7.2, 4.16, 11.02], [-5.76, 3.33, 13.17], [-7.2, 4.17, 15.33], [-7.2, 2.51, 16.47], [-5.77, 3.37, 17.55], [-8.64, 6.65, 6.56], [-7.2, 5.82, 8.77], [-8.64, 4.99, 9.89], [-8.64, 6.65, 11.02], [-7.2, 5.82, 13.17], [-8.64, 6.66, 15.33], [-8.64, 4.99, 16.47], [-7.19, 5.85, 17.56], [-2.88, 1.67, 6.56], [-1.44, 0.83, 8.77], [-2.88, 0.0, 9.89], [-2.88, 1.67, 11.02], [-1.44, 0.83, 13.17], [-2.89, 1.68, 15.33], [-2.89, 0.01, 16.46], [-1.45, 0.83, 17.54], [-4.32, 4.16, 6.56], [-2.88, 3.33, 8.77], [-4.32, 2.5, 9.89], [-4.32, 4.16, 11.02], [-2.88, 3.33, 13.17], [-4.33, 4.16, 15.33], [-4.32, 2.51, 16.49], [-2.87, 3.36, 17.56], [-5.76, 6.65, 6.56], [-4.32, 5.82, 8.77], [-5.76, 4.99, 9.89], [-5.76, 6.65, 11.02], [-4.32, 5.82, 13.17], [-5.77, 6.66, 15.33], [-5.75, 5.01, 16.47], [-4.29, 5.83, 17.54], [-14.4, 1.67, 6.56], [-12.96, 0.83, 8.77], [-14.4, 0.0, 9.89], [-14.4, 1.67, 11.02], [-12.96, 0.83, 13.17], [-14.4, 1.65, 15.32], [-1.44, 7.47, 16.46], [-12.97, 0.84, 17.56], [-1.44, 4.16, 6.56], [-14.4, 3.33, 8.77], [-1.44, 2.5, 9.89], [-1.44, 4.16, 11.02], [-14.4, 3.33, 13.17], [-1.44, 4.16, 15.32], [-1.44, 2.49, 16.45], [-14.37, 3.28, 17.5], [-2.88, 6.65, 6.56], [-1.44, 5.82, 8.77], [-2.88, 4.99, 9.89], [-2.88, 6.65, 11.02], [-1.44, 5.82, 13.17], [-2.88, 6.66, 15.32], [-2.87, 5.0, 16.44], [-1.45, 5.82, 17.56], [-6.34, 4.74, 29.44], [-8.82, 2.68, 29.33], [-3.39, 4.14, 28.72], [-5.86, 2.1, 28.55], [-4.07, 6.41, 26.66], [-6.54, 4.36, 26.45], [-10.25, 3.34, 25.82], [-3.59, 3.78, 25.61], [-5.66, 3.03, 23.72], [-4.28, 6.0, 23.59], [-8.03, 4.96, 22.84], [-5.27, 0.37, 22.73], [-3.24, 4.65, 20.01], [-5.71, 2.45, 20.52], [-5.56, 6.5, 20.26], [-7.9, 4.37, 19.82], [-1.06, 2.24, 29.44], [-3.54, 0.18, 29.33], [-12.51, 1.65, 28.72], [-2.02, 7.09, 28.55], [-13.19, 3.92, 26.66], [-1.26, 1.87, 26.45], [-4.97, 0.84, 25.82], [-12.71, 1.28, 25.61], [-0.38, 0.57, 23.72], [-13.4, 3.51, 23.55], [-2.74, 2.51, 22.82], [-1.46, 5.43, 22.71], [-12.41, 2.28, 20.03], [-0.44, 0.14, 20.48], [-14.7, 4.19, 20.26], [-2.78, 1.85, 19.79], [-11.62, 7.23, 29.44], [-14.1, 5.17, 29.33], [-8.67, 6.64, 28.72], [-11.14, 4.59, 28.55], [-7.91, 1.42, 26.66], [-11.82, 6.85, 26.45], [-1.13, 5.83, 25.82], [-8.87, 6.27, 25.61], [-10.95, 5.55, 23.72], [-8.11, 1.0, 23.56], [-11.86, 0.02, 22.84], [-10.57, 2.93, 22.69], [-8.52, 7.06, 20.02], [-10.99, 5.13, 20.46], [-9.38, 1.62, 20.25], [-13.32, 7.05, 19.81]], "largest_force_eV_per_A": 0.042}, "run_times": ["structure search with the learned potential PET-MAD and D3 (168 atoms): 276 s on 16 vCPUs (AMD EPYC).", "r²SCAN+rVV10 relaxation of a slab in our DFT code, 5 runs (48 to 168 atoms): 52 to 690 s each on 16 vCPUs (Intel Xeon).", "r²SCAN+rVV10 single point of a slab in our DFT code, 5 runs (48 to 168 atoms): 35 to 487 s each on 16 vCPUs (Intel Xeon)."]}